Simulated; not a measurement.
{"formula": "Ag3MnF7", "space_group": "Cm", "property": "lattice thermal conductivity", "of": {"temperature_K": 600}, "method": {"name": "the phonons' Boltzmann equation with three-phonon, four-phonon and isotope scattering but none by spins, and wave-like tunnelling between branches, on forces from r²SCAN+U", "program": "The DFT code, phono3py 4.13 and FourPhonon 1.3, with our own scripts for the force constants", "known_error": "In our tests near 300 K, some in PBEsol, crystals that were too anharmonic for this method or had imaginary modes came out at 0.3 to 4 times the measured value."}, "notes": ["The crystal is taken as perfectly ordered, and any mixing of its elements on one kind of site, as in a solid solution, would usually lower the conductivity, and greatly if their masses differ widely.", "The forces are those of the antiferromagnetic state that was calculated, at 0 K. Heat that the spins carry is left out, and so is their scattering of phonons. That scattering would lower the lattice's part, above all where the spins are disordered. In our test at 300 K, MnF₂, MnO and MnTe, and NiO and Fe₂O₃ with a U, came out at 0.7 to 1.4 times their measured conductivities, but Cr₂O₃ at 3.4 times.", "An element's sites are numbered in the order in which the structure lists them.", "Wavevectors q are in the reciprocal axes of the conventional cell.", "The remaining notes are on the crystal's structure and ground state.", "In our tests on five chlorides and bromides, the gap in r²SCAN with a U was up to 1.5 eV too narrow. We have tested no fluoride, whose gap may be several eV too narrow.", "r²SCAN+U can choose the wrong magnetic order, or give one to a crystal that really has none."], "caution": "Some of these results are doubtful; see the notes after them.", "structure": {"cell": {"a": 8.145, "b": 7.432, "c": 6.076, "beta": 124.07}, "sites": [["Ag", "2a", 0, 0, 0], ["Ag", "4b", 0.0146, 0.2606, 0.5366], ["Mn", "2a", 0.5088, 0, 0.0379], ["F", "2a", 0.3348, 0, 0.1922], ["F", "2a", 0.6451, 0, 0.8061], ["F", "2a", 0.9819, 0, 0.3815], ["F", "4b", 0.1594, 0.3186, 0.2767], ["F", "4b", 0.3575, 0.1841, 0.7971]], "relaxed_in": "r²SCAN+U (U = 1.7 eV on Mn)", "starting_structure": "a calculated one from the Alexandria database"}, "values": {"conductivity_W_per_m_K": null}, "ground_state": {"method": "r²SCAN+U", "program": "dft", "energy_above_hull_meV_per_atom": 55, "magnetic_order": "antiferromagnetic"}, "notes_on_the_results": {"notes": ["The conductivity isn't settled, since in displacements as large as thermal motion's at 600 K the cubic forces are 36.7% of the harmonic ones, and we trust force constants of the lattice at rest only up to 30%. The fitted force constants give no imaginary phonon.", "Its phonons' widths are on average 35.9% of their frequencies, counting none as over 100%, where we trust this perturbation theory only up to 8%. Without four-phonon scattering, whose calculated rates are unsure once they are so high, the mean width would be 20.1%. The solution itself came to 0.60 W/(m K), as a mean over directions. That and the figures below may be far off, and count as no values. In our tests, crystals that were too anharmonic mostly came out at 0.4 to 0.9 times their measured conductivities, but CuI at 4 times. The force constants were fitted to the forces in 70 randomly displaced supercells, without the long-range forces of Born charges, for which the crystal's gap in r²SCAN+U is too narrow.", "By direction, the solution came to 0.52 W/(m K) along a, 0.76 along b and 0.46 along c, and its principal values are 0.46, 0.59 and 0.76. The lowest lies 13° from c.", "The heat capacity is 2.90 MJ/(m³ K). In displacements as large as classical thermal motion's, the cubic forces are 37% of the harmonic ones. The strongest bonds set that figure, which says little of a loosely held atom. Over all the modes, most of which carry little heat, the phonons' widths are on average 35.9% of their frequencies, and would be 20.1% without four-phonon scattering. Four-phonon collisions make 42% of the scattering of those that carry the heat.", "Half of the heat is carried by phonons below 35 cm⁻¹, and nine tenths below 276, in a spectrum that reaches 560 and whose widest gap runs from 412 to 474. Half is carried by free paths of over 0.76 nm, in modes that hold 1.2% of the heat capacity. Half is carried by phonons that are faster than 1.3 km/s, and half by those that live longer than 0.54 ps. These medians follow whichever modes still carry the heat, so more scattering can raise them.", "By frequency, in steps of 50 cm⁻¹ from zero, the shares of the heat are 60, 15, 7, 4, 3, 3, 1 and 3%, with 4% above 400. By branch, counted from the lowest at each wavevector, the first 6 carry 23, 25, 14, 3, 4 and 2%, and the other 27 together 28%.", "These are the 8 modes with the largest shares of the heat on this mesh of 882 wavevectors, each with its number of equivalent wavevectors, its frequency, speed and lifetime, and their joint share: branch 3 at q = (1/7, 0, −1/9), ×2, 23 cm⁻¹, 3.3 km/s, 2.8 ps, 3.0%; branch 2 at q = (1/7, 0, −1/9), ×2, 12 cm⁻¹, 1.7 km/s, 7.5 ps, 2.2%; branch 1 at q = (0, 0, 1/9), ×2, 12 cm⁻¹, 1.6 km/s, 8.5 ps, 2.2%; branch 2 at q = (1/7, 1/7, −1/9), ×4, 17 cm⁻¹, 1.9 km/s, 3.3 ps, 2.0%; branch 1 at q = (1/7, 0, 0), ×2, 9 cm⁻¹, 1.3 km/s, 11 ps, 2.0%; branch 2 at q = (0, 1/7, 0), ×2, 12 cm⁻¹, 1.8 km/s, 6.0 ps, 2.0%; branch 2 at q = (0, 0, 1/9), ×2, 13 cm⁻¹, 1.7 km/s, 5.7 ps, 1.7%; branch 3 at q = (0, 0, 1/9), ×2, 24 cm⁻¹, 3.0 km/s, 1.7 ps, 1.6%. The modes nearest Γ also stand for the longer waves that the mesh misses, so their shares, and those of the lowest frequencies, depend on the mesh. The four-phonon rates are sampled at random, so the lifetime and share of a mode that is scattered mostly that way can be far off.", "It would be 17% higher without four-phonon scattering, the same with one isotope of each element, and the same by relaxation times, which treat every collision as resisting the flow. Tunnelling between modes gives 81% of it, or 0.49 W/(m K), which is left out of the shares of the heat above. Our own correction for the longest sound waves, which phono3py's mesh samples poorly, gives 2% of the conductivity. In grains of 100 nm, whose walls scatter every phonon, it is 0.60 W/(m K), or 100% as much. That includes 0.49 W/(m K) of tunnelling, which was calculated again with the walls' scattering added to the modes' widths. Of the heat in those grains, tunnelling aside, half is carried below 36 cm⁻¹ and nine tenths below 283, and the lowest three branches carry 60%. With tunnelling, the conductivity within such a grain is 0.51 W/(m K) along a, 0.76 along b and 0.46 along c. Tunnelling isn't calculated again for the mean values without four-phonon scattering and with one isotope of each element, but is held at 0.49 W/(m K).", "By the fitted force constants, the lowest optical mode at Γ is 49 cm⁻¹, moving the atoms mostly along b, with 86% of its kinetic energy on Ag (56% on Ag1 and 29% on Ag2) and 14% on F; and the lowest mode of the waves that double the cell, at q = (0, 0, 1/2), is 27 cm⁻¹, with 54% of its kinetic energy on F (28% on F4 and 13% on F1) and 41% on Ag (40% on Ag2). Under 40 cm⁻¹ the fit can be off by tens of cm⁻¹, and can hide a weak instability. A mode can be low because its atoms are heavy, so these shares needn't show which atom is held most loosely.", "At 600 K its phonons are strongly damped. Heat then also shifts their frequencies, which is left out, and can change the value by a third or more.", "A separate calculation of its harmonic spectrum, by frozen waves, found no imaginary mode at its own wavevectors.", "The remaining notes are on the crystal's structure and ground state.", "Another structure of this formula, one from Alexandria in space group Cm too but with its atoms arranged differently, lies 32 meV per atom below the crystal."]}, "run_times": {"this_property": ["Drawing of randomly displaced supercells: 2 s on 4 vCPUs (AMD EPYC).", "r²SCAN+U single point, 74 runs (spin-polarised): from 67 s (66 atoms, 18 k-points) to 9.9 min (110 atoms, 48 k-points) on 16 vCPUs (AMD EPYC), summing to 3.6 h.", "phono3py and FourPhonon, phonon Boltzmann transport with three-phonon scattering and randomly sampled four-phonon processes, after a fit of force constants to given forces (11 atoms, 882 three-phonon q-points): 6.7 min on 16 vCPUs (Intel Xeon).", "Together these used 59 vCPU-hours."]}}